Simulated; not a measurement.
{"formula": "SrTeO3", "space_group": "P2_1/c", "property": "dielectric response", "method": {"name": "r²SCAN perturbation theory, at 0 K", "program": "dft", "known_error": "In our tests against measurements, in r²SCAN, electronic permittivities of main-group and closed-shell compounds were typically 4% too high (65 crystals), and static ones under 20 were 4% off (85, mostly measured at room temperature)."}, "notes": ["The indices and the reflectance, at normal incidence, hold well below the gap and above the vibrations, and the polarisability is by Clausius and Mossotti's relation. A single permittivity is a mean over directions, and the single index and the reflectance follow from the mean electronic permittivity. The principal indices are listed lowest first, and the birefringence is their spread.", "Tensors have x along a and y in the plane of a and b, and a Born tensor is that of the atom at its site's listed position, with a row for each direction of the field. An element's sites are numbered in the structure's order.", "The listed frequencies are harmonic, at Γ and transverse, with each degenerate set given once. Stability away from Γ wasn't calculated.", "The values leave out spin–orbit coupling.", "The remaining notes are on the crystal's structure and ground state.", "The gap in r²SCAN is typically 20 to 30% too narrow, by our tests."], "structure": {"cell": {"a": 6.796, "b": 7.237, "c": 8.719, "beta": 126.77}, "sites": [["Sr", "4e", 0.1389, 0.1286, 0.3694], ["Te", "4e", 0.3723, 0.669, 0.6052], ["O", "4e", 0.0884, 0.6836, 0.9801], ["O", "4e", 0.2222, 0.0296, 0.9371], ["O", "4e", 0.3937, 0.5901, 0.819]], "relaxed_in": "r²SCAN", "starting_structure": "a calculated one from the Materials Project"}, "values": {"static_permittivity": 9.22, "electronic_permittivity": 3.45, "ionic_permittivity": 5.77, "refractive_index": 1.86, "principal_refractive_indices": [1.794, 1.868, 1.912], "birefringence": 0.117, "reflectance_below_the_gap": 0.09, "electronic_polarisability_Å3_per_formula_unit": 9.22, "static_permittivity_tensor": [[9.44, 0, -0.71], [0, 9.2, 0], [-0.71, 0, 9.03]], "electronic_permittivity_tensor": [[3.27, 0, -0.14], [0, 3.49, 0], [-0.14, 0, 3.61]], "born_charges_e": [{"site": "Sr", "mean": 2.62, "tensor": [[2.5, -0.2, 0.07], [-0.12, 2.74, 0.06], [0.06, 0.27, 2.61]]}, {"site": "Te", "mean": 2.87, "tensor": [[2.41, -0.26, -0.48], [-0.27, 2.91, -0.15], [-0.44, -0.25, 3.3]]}, {"site": "O1", "mean": -1.81, "tensor": [[-1.9, -0.35, -0.2], [-0.71, -1.94, -0.56], [-0.34, -0.33, -1.6]]}, {"site": "O2", "mean": -1.8, "tensor": [[-1.32, -0.36, 0.14], [0.03, -2.24, 0.69], [-0.22, 0.66, -1.83]]}, {"site": "O3", "mean": -1.88, "tensor": [[-1.68, -0.23, 0.47], [-0.28, -1.47, 0.2], [0.94, 0.54, -2.48]]}], "infrared_active_frequencies_cm-1": [80, 86, 88, 94, 109, 134, 139, 146, 168, 174, 181, 191, 192, 205, 229, 288, 308, 344, 356, 371, 381, 668, 671, 688, 709, 764, 769], "permittivity_that_each_adds": [0.02, 0.0, 0.05, 0.37, 0.95, 0.06, 0.7, 0.38, 0.71, 0.21, 0.02, 0.12, 0.11, 0.48, 0.18, 0.17, 0.17, 0.26, 0.0, 0.1, 0.05, 0.21, 0.19, 0.22, 0.0, 0.02, 0.04], "other_optical_frequencies_cm-1": [63, 71, 80, 86, 92, 95, 115, 116, 135, 142, 143, 168, 173, 176, 182, 193, 221, 225, 292, 304, 334, 357, 387, 392, 687, 704, 715, 724, 753, 768], "highest_polar_longitudinal_frequency_cm-1": 795}, "ground_state": {"method": "r²SCAN", "program": "dft", "energy_above_hull_meV_per_atom": 0, "magnetic_order": "none"}, "notes_on_the_results": {"notes": ["Of the 5.77 that the ions add to the mean permittivity, 0.95 comes from the vibration at 109 cm⁻¹ (kinetic energy 56% O, 31% Sr and 13% Te), 0.71 from that at 168 cm⁻¹ (57% Sr, 24% O and 19% Te) and 0.70 from that at 139 cm⁻¹ (51% Sr, 32% Te and 16% O). The lowest vibration that adds 0.1 or more is at 94 cm⁻¹ (43% Te, 40% O and 17% Sr), and adds 0.37. The polar vibrations' mean frequency, weighted by what each adds and taken over inverse squares, is 154 cm⁻¹.", "The lowest optical vibration's kinetic energy is 48% Te, 36% Sr and 16% O, and the highest one's 93% O.", "The structure's symmetry forbids piezoelectricity."]}, "run_times": {"this_property": ["r²SCAN DFPT Γ-point phonons, permittivity and Born charges with their ground state (20 atoms, 36 k-points, 4×4×4 k-mesh for the field's response in a reduced basis): 5.8 min on 16 vCPUs (AMD EPYC)."]}}